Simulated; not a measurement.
{"formula": "Li5MnCl8", "space_group": "Cmmm", "property": "magnetic ground state among collinear orders", "method": {"name": "r²SCAN+U (U = 1.7 eV on Mn)", "program": "dft", "known_error": "On oxides and halides with a U in our tests, it told rightly whether a magnet has a net moment or is an antiferromagnet in 158 of 184, missed measured ordered moments by 0.3 μB on average, and gave an order to 10 of 11 that really have none. Its competing phases and elements may have used any of our builds. Put on one zero, their energies agreed within 0.13 meV per atom in nine of ten, but about one magnetic run in fifty ended in another state."}, "notes": ["The moments are spins alone, and a site's is that within a sphere whose radius is about 0.4 of its atom's shortest bond.", "A label such as Cl2 counts that element's sites, in the structure's order.", "In our tests on five chlorides and bromides, the gap in r²SCAN with a U was up to 1.5 eV too narrow."], "caution": "Some of these results are doubtful; see the notes after them.", "values": {"magnetic_order": "antiferromagnetic", "kind_of_order_is_decided_in_this_method": true, "net_moment_μB_per_formula_unit": 0.0, "site_moments_μB": {"Mn": [3.79, -3.79], "Cl2": [0.05, -0.05], "Cl3": [0.05, -0.05]}, "list_of_orders": [{"order": "the ground state's order (spins opposed in all of the Mn–Mn pairs at 6.41 Å and half at 7.11 Å)", "energy_meV_per_magnetic_atom": -1.2}, {"order": "spins opposed in half of the Mn–Mn pairs at 6.41 Å and all at 7.11 Å", "energy_meV_per_magnetic_atom": -1.2}, {"order": "spins opposed in half of the Mn–Mn pairs at 6.41 Å and half at 7.11 Å", "energy_meV_per_magnetic_atom": -0.8}, {"order": "spins opposed in all of the Mn–Mn pairs at 6.41 Å and none at 7.11 Å", "energy_meV_per_magnetic_atom": -0.7}, {"order": "parallel spins", "energy_meV_per_magnetic_atom": 0}]}, "structure": {"cell": {"a": 7.12, "b": 10.662, "c": 7.11}, "sites": [["Li", "2a", 0, 0, 0], ["Li", "8m", 0.25, 0.25, 0.2429], ["Mn", "2d", 0, 0, 0.5], ["Cl", "4i", 0, 0.243, 0], ["Cl", "4j", 0, 0.242, 0.5], ["Cl", "8o", 0.231, 0, 0.2685]], "relaxed_in": "r²SCAN+U (U = 1.7 eV on Mn)", "starting_structure": "a calculated one, made by putting other elements into a structure from the Materials Project or the Crystallography Open Database and relaxing it with the learned potential PET-OMat"}, "ground_state": {"method": "r²SCAN+U", "program": "dft", "energy_above_hull_meV_per_atom": 4}, "notes_on_the_results": {"notes": ["By their coarse meshes of k-points, the list's energies can be several meV off.", "Spins are opposed in all of the Mn–Mn pairs at 6.41 Å and in half at 7.11 Å. With its spins parallel, the net moment is 4.00 μB per formula unit, which counts the spin outside the spheres too.", "This is the lowest state found from six collinear starts. The list's distances and energies, per Mn, are from rougher runs with fewer k-points, on the structure relaxed from parallel spins. With the full k-points, and relaxed only where that promised a gain, this state lies 1.1 meV per Mn below parallel spins. Relaxing this order promised next to no gain, so its structure is the one to which the parallel start relaxed. The list leaves out further states, from −0.2 up.", "The electrons with a U may settle in several states, and this is the lowest that a search found in this cell."]}}